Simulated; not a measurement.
{"formula": "Mg4Ru", "space_group": "I4/m", "property": "plasma frequency and Fermi velocity", "method": {"name": "r²SCAN", "program": "The DFT code and BoltzTraP2 26.3.1", "known_error": "In our tests on 28 metals, its plasma frequencies missed the measured ones by 13% in the median and were mostly too high, most of all in the magnets Fe and FeSn, at 1.7 and 2.6 times the measured."}, "notes": ["BoltzTraP2 interpolated the bands from 294 irreducible k-points. The sums over the Fermi surface are at 300 K, without spin–orbit coupling. The plasma frequency is Drude's, unscreened. All electrons are taken to have one mean free path λ, which isn't calculated. Correlations that make electrons heavier are left out."], "caution": "The crystal's structure or ground state is in some doubt; see the notes after the results.", "values": {"plasma_frequency_eV": 3.93, "rms_fermi_velocity_1e5_m_per_s": 5.12, "resistivity_times_mean_free_path_1e-16_ohm_m2": 16.9, "lowest_plasma_frequency_eV": 3.57, "highest_plasma_frequency_eV": 4.1, "resistivity_times_mean_free_path_along_best_axis_1e-16_ohm_m2": 15.7, "resistivity_times_mean_free_path_along_worst_axis_1e-16_ohm_m2": 20.1}, "structure": {"cell": {"a": 7.423, "c": 3.39}, "sites": [["Mg", "8h", 0.2297, 0.4135, 0], ["Ru", "2a", 0, 0, 0]], "relaxed_in": "r²SCAN", "starting_structure": "a calculated one from the Alexandria database"}, "ground_state": {"method": "r²SCAN", "program": "dft", "energy_above_hull_meV_per_atom": 51, "magnetic_order": "none"}, "notes_on_the_results": {"notes": ["The plasma frequency is 4.10 eV in the ab plane and 3.57 along c, with a root mean square of 3.93. On their own k-mesh, these sums have 0.42 states per eV and atom at the Fermi level.", "The resistivity times λ is 15.7 × 10⁻¹⁶ Ω m² in the ab plane and 20.1 along c, with a harmonic mean of 16.9.", "The remaining notes are on the crystal's structure and ground state.", "The crystal's relaxation moved far from the starting structure."]}, "run_times": {"this_property": ["r²SCAN single point with band energies, 3 runs (5 atoms, 648 k-points): from 8 s (bands at 143 k-points) to 13 s (bands at 320 k-points) on 4 vCPUs (AMD EPYC), summing to 33 s.", "BoltzTraP2, band interpolation and Boltzmann transport, 2 runs (5 atoms, 3 bands): 9 s (143 irreducible k-points) and 9 s (294 irreducible k-points) on 4 vCPUs (AMD EPYC).", "Together these used 3.4 vCPU-minutes."]}}